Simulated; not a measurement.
{"formula": "TlSn2VCl8", "space_group": "P-1", "property": "magnetic ground state among collinear orders", "method": {"name": "r²SCAN+U+rVV10 (U = 1 eV on V)", "program": "dft", "known_error": "On oxides and halides with a U in our tests, it told rightly whether a magnet has a net moment or is an antiferromagnet in 158 of 184, missed measured ordered moments by 0.3 μB on average, and gave an order to 10 of 11 that really have none. Its competing phases and elements may have used any of our builds. Put on one zero, their energies agreed within 0.13 meV per atom in nine of ten, but about one magnetic run in fifty ended in another state."}, "notes": ["The moments are spins alone, and a site's is that within a sphere whose radius is about 0.4 of its atom's shortest bond.", "The values with spin–orbit coupling rest on a further run, with no atom moved and the spins started along c. All the others leave it out.", "In our tests on five chlorides and bromides, the gap in r²SCAN with a U was up to 1.5 eV too narrow."], "caution": "Some of these results are doubtful; see the notes after them.", "structure": {"cell": {"a": 6.403, "b": 6.46, "c": 8.255, "alpha": 90.77, "beta": 108.57, "gamma": 97.22}, "sites": [["Tl", "1a", 0, 0, 0], ["Sn", "2i", 0.3625, 0.4553, 0.7318], ["V", "1b", 0, 0, 0.5], ["Cl", "2i", 0.0991, 0.7056, 0.3847], ["Cl", "2i", 0.2141, 0.2158, 0.3686], ["Cl", "2i", 0.2508, 0.5504, 0.9983], ["Cl", "2i", 0.3309, 0.0419, 0.7626]], "relaxed_in": "r²SCAN+U+rVV10 (U = 1 eV on V)", "starting_structure": "a calculated one from the Alexandria database"}, "values": {"magnetic_order": "ferromagnetic", "kind_of_order_is_decided_in_this_method": false, "net_moment_μB_per_formula_unit": 2.0, "magnetisation_T": 0.073, "site_moments_μB": {"V": 1.74}, "with_spin_orbit": {"sizes_of_spin_moments_μB": {"V": 1.74}, "net_spin_moment_μB_per_formula_unit": 2.0}, "without_it_on_the_same_k_points": {"sizes_of_spin_moments_μB": {"V": 1.74}, "net_spin_moment_μB_per_formula_unit": 2.0}, "list_of_orders": [{"order": "spins opposed in all of the V–V pairs at 6.40 Å, all at 6.46 Å and none at 8.26 Å", "energy_meV_per_magnetic_atom": -0.1}, {"order": "spins opposed in all of the V–V pairs at 6.40 Å, all at 6.46 Å and all at 8.26 Å", "energy_meV_per_magnetic_atom": 0.0}, {"order": "spins opposed in none of the V–V pairs at 6.40 Å, all at 6.46 Å and none at 8.26 Å", "energy_meV_per_magnetic_atom": 0.0}, {"order": "parallel spins", "energy_meV_per_magnetic_atom": 0}]}, "ground_state": {"method": "r²SCAN+U+rVV10", "program": "dft", "energy_above_hull_meV_per_atom": 45}, "notes_on_the_results": {"notes": ["By their coarse meshes of k-points, the list's energies can be several meV off.", "The lowest orders that were compared lie within 1 meV per magnetic atom of each other, so in this method the crystal would order only below about 10 K, if at all, unless other pairs of spins couple more strongly.", "The crystal's relaxation moved far from the starting structure.", "The magnetic order is undecided, since the lowest states are too close to rank with confidence. One of them has opposed spins and no net moment, and the values are for another.", "No state is clearly lower than this one, of those found from 13 collinear starts. The list's distances and energies, per V, are from rougher runs with fewer k-points, on the structure relaxed from parallel spins. With the full k-points, and relaxed only where that promised a gain, the best other state lies 0.1 meV per V lower. That is so slight that parallel spins are shown by convention. The gap depends on the order: in r²SCAN+U+rVV10 and on the same k-points, another state, with opposed spins and no net moment, has a gap that is 0.13 eV wider. The list leaves out further states, from 0.0 up.", "The electrons with a U may settle in several states, and this is the lowest that a search found in this cell."]}}